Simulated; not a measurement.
{"formula": "AcInF6", "space_group": "Fm-3m", "property": "band gap", "method": {"name": "HSE06, without phonons or spin–orbit coupling, but for the values that name the coupling", "program": "dft"}, "notes": ["The change that spin–orbit coupling makes to the gap is from HSE06 made self-consistent with it."], "values": {"band_gap_eV": 7.73, "gap_type": "indirect", "valence_top_at": "L", "conduction_bottom_at": "Γ", "least_direct_gap_eV": 8.12, "least_direct_gap_at": "Γ", "band_gap_with_spin_orbit_eV": 7.47, "least_direct_gap_with_spin_orbit_eV": 8.11}, "structure": {"cell": {"a": 8.988}, "sites": [["In", "4a", 0, 0, 0], ["Ac", "4b", 0.5, 0.5, 0.5], ["F", "24e", 0.2311, 0, 0]], "relaxed_in": "r²SCAN", "starting_structure": "a calculated one from the Open Quantum Materials Database"}, "ground_state": {"method": "r²SCAN", "program": "dft", "energy_above_hull_meV_per_atom": 110, "band_gap_eV": 6.54, "band_gap_with_spin_orbit_eV": 6.32, "magnetic_order": "none"}, "notes_on_the_results": {"on_the_method": {"known_error": "In our tests on 19 halides to which it gave over 6 eV, HSE06 was 2 eV narrower than the measured gap on average."}}, "run_times": {"this_property": ["HSE06 single point with band energies, 2 runs (8 atoms, 3×3×3 k-mesh): 5 s (bands at 3 k-points) and 13 s (bands at 1 k-point) on 16 vCPUs.", "HSE06+SOC single point with band energies (8 atoms, 3×3×3 k-mesh, bands at 1 k-point): 90 s on 32 vCPUs (Intel Xeon).", "Together these used 53 vCPU-minutes."]}}